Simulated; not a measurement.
{"formula": "Hg2SIBr", "space_group": "C2/m", "property": "effective masses", "method": {"name": "r²SCAN+rVV10 without spin–orbit coupling or phonons, as the bare bands' conductivity masses, averaged over each edge's carriers at 300 K", "program": "The DFT code and BoltzTraP2 26.3.1", "known_error": "In our tests against HSE06 with spin–orbit coupling, r²SCAN's mean masses were 8% off for the electrons of 12 semiconductors and 13% off for the holes of nine, which were mostly too light."}, "notes": ["A carrier's mass is the harmonic mean over directions.", "The distance to the next band is the least at one k-point, among the states within 0.1 eV of the edge.", "Spin–orbit coupling on its heavy atoms can change the masses markedly.", "Values are capped at 50 mₑ. A heavier mass is only rough, and the interpolation's noise can make it far too light.", "Coordinates of k are in the reciprocal axes of the conventional cell.", "The remaining notes are on the crystal's structure and ground state.", "The gap in r²SCAN+rVV10 is typically 20 to 30% too narrow, by our tests."], "structure": {"cell": {"a": 13.603, "b": 4.251, "c": 11.567, "beta": 111.76}, "sites": [["Hg", "4i", 0.0611, 0, 0.3642], ["Hg", "4i", 0.3448, 0, 0.1534], ["S", "4i", 0.4684, 0, 0.7589], ["I", "4i", 0.1783, 0, 0.6177], ["Br", "4i", 0.1486, 0, 0.054]], "relaxed_in": "r²SCAN+rVV10", "starting_structure": "a calculated one from the Alexandria database"}, "values": {"electron_mass_mₑ": 0.26, "electron_masses_by_direction_mₑ": {"at 16° from the normal to the bc plane": 0.21, "along b": 0.23, "at 16° from c": 0.4}, "electron_density_of_states_mass_mₑ": 0.26, "effective_density_of_conduction_states_at_300_K_per_cm3": 3.3e+18, "conduction_bottom_at": "Γ", "distance_to_the_next_conduction_band_eV": 0.52, "hole_mass_mₑ": 1.5, "hole_masses_by_direction_mₑ": {"along b": 0.54, "along a": 7.2, "normal to the ab plane": "over 50"}, "hole_density_of_states_mass_mₑ": 3.3, "effective_density_of_valence_states_at_300_K_per_cm3": 1.5e+20, "valence_top_at": "zone-boundary point k = (1, 0, 0)", "distance_to_the_next_valence_band_eV": 0.12}, "ground_state": {"method": "r²SCAN+rVV10", "program": "dft", "energy_above_hull_meV_per_atom": 55, "magnetic_order": "none"}, "notes_on_the_results": {"notes": ["Holes, whose edge lies at the zone-boundary point k = (1, 0, 0): 0.54 mₑ along b, 7.15 along a and 300 normal to the ab plane, with a harmonic mean of 1.50. Their density-of-states mass, with all bands and valleys, is 3.34 mₑ. At the edge's own wavevector, the next band lies 0.24 eV lower. Among the states within 0.1 eV of the edge, that vertical distance falls to about 0.12 eV."]}, "run_times": {"this_property": ["r²SCAN+rVV10 single point with band energies, 6 runs (10 atoms, 36 k-points): from 11 s (bands at 254 k-points) to 38 s (bands at 320 k-points) on 16 vCPUs (Intel Xeon), summing to 1.9 min.", "BoltzTraP2, band interpolation and Boltzmann transport (10 atoms, 5 bands, 542 irreducible k-points): 24 s on 4 vCPUs (AMD EPYC).", "Together these used 32 vCPU-minutes."]}}